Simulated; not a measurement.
{"formula": "Fe7Si2O12", "space_group": "C2/c", "property": "band gap", "method": {"name": "HSE06, without phonons or spin–orbit coupling", "program": "dft", "known_error": "In our tests on 44 magnetic insulators of 3d metals, HSE06 missed the measured gap, mostly an edge of absorption, by 0.7 eV on average, and was usually too wide."}, "notes": ["The least direct gap is taken within one spin.", "HSE06 can hold up moments and open a false gap in a compound that is really a metal, as many with one d electron or a mixed valence are.", "Coordinates of k are in the reciprocal axes of the conventional cell.", "The remaining notes are on the crystal's structure and ground state.", "r²SCAN+U can choose the wrong magnetic order, or give one to a crystal that really has none."], "values": {"band_gap_eV": 0.82, "gap_type": "indirect", "valence_top_at": "Γ", "conduction_bottom_at": "zone-boundary point k = (0.5, 0.5, 0)", "least_direct_gap_eV": 0.91, "least_direct_gap_at": "zone-boundary point k = (0.5, 0.5, 0)", "sizes_of_the_largest_moments_within_atomic_spheres_μB": {"Fe": 3.89, "O": 0.13}}, "structure": {"cell": {"a": 8.3, "b": 8.292, "c": 13.233, "beta": 108.66}, "sites": [["Fe", "4a", 0, 0, 0], ["Fe", "4c", 0.25, 0.25, 0], ["Fe", "4e", 0, 0.872, 0.25], ["Fe", "8f", 0.0796, 0.2509, 0.162], ["Fe", "8f", 0.1676, 0.4976, 0.3362], ["Si", "8f", 0.1704, 0.3737, 0.586], ["O", "8f", 0.0182, 0.2556, 0.5101], ["O", "8f", 0.0793, -0.0001, 0.1581], ["O", "8f", 0.0928, 0.4888, 0.6607], ["O", "8f", 0.1759, 0.2567, 0.8401], ["O", "8f", 0.1754, 0.2424, 0.3379], ["O", "8f", 0.2488, 0.4867, 0.5096]], "relaxed_in": "r²SCAN+U (U = 2.5 eV on Fe)", "starting_structure": "a calculated one from the Materials Project"}, "ground_state": {"method": "r²SCAN+U", "program": "dft", "energy_above_hull_meV_per_atom": 21, "band_gap_eV": 0.29, "magnetic_order": "ferrimagnetic"}, "notes_on_the_results": {"notes": ["Both edges belong to the minority spin."]}, "run_times": {"this_property": ["HSE06 single point with band energies, 3 runs (42 atoms, 30 k-points, spin-polarised): from 2.2 min (bands at 8 k-points) to 5.2 min (bands at 4 k-points) on 32 vCPUs, summing to 12 min.", "PBEsol+U single point, 2 runs (42 atoms, 9 k-points, spin-polarised): 18 to 30 s each on 4 vCPUs (Intel Xeon).", "PBEsol+U search for the lowest filling of the orbitals (42 atoms, 9 k-points, spin-polarised, light settings): 4.7 min on 4 vCPUs (Intel Xeon).", "Together these used 6.9 vCPU-hours."]}}